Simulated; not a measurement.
{"formula": "LaFeAl5", "space_group": "P4/mmm", "property": "Bader charges", "method": {"name": "r²SCAN, with Bader's analysis of the density", "program": "our DFT code", "known_error": "In our tests on over 100 crystals, our DFT code's and VASP's mean charges of an element differed by 0.01 e in the median, and by about 0.3 e at most, in perchlorates, where our DFT code's match a calculation with all the electrons."}, "notes": ["Sites are numbered by element in the order of the structure's list, and are given only where an element's atoms differ by 0.05 e or more.", "A Bader charge is not an oxidation state: in a salt it's usually smaller, and in an alloy it also counts how the atoms share the space.", "Our own script averages the atoms' charges, and gives any maximum of the density on a bond between two like atoms of a non-metal or metalloid to those atoms.", "Electrons between the atoms, as in an electride, count as an atom's unless the density has a maximum there.", "The remaining notes are on the crystal's structure and ground state.", "r²SCAN puts the magnetic metals Cr, Fe and Co too low in energy beside many of their compounds, so one that has been made can seem unstable, most of all where that element is among its competing phases.", "r²SCAN can give a metal moments that are too large, or that the real one lacks, and can choose the wrong order."], "values": {"mean_charges_e": {"La": 0.94, "Fe": -2.79, "Al": 0.37}, "charges_of_unlike_sites_e": {"Al1": -0.42, "Al2": 0.57}, "mean_basin_volumes_Å3": {"La": 21.7, "Fe": 27.3, "Al": 16.8}}, "structure": {"cell": {"a": 4.33, "c": 7.107}, "sites": [["La", "1a", 0, 0, 0], ["Fe", "1b", 0, 0, 0.5], ["Al", "1c", 0.5, 0.5, 0], ["Al", "4i", 0, 0.5, 0.3173]], "relaxed_in": "r²SCAN", "starting_structure": "a calculated one from the Alexandria database"}, "ground_state": {"method": "r²SCAN", "program": "our DFT code", "energy_above_hull_meV_per_atom": 139, "magnetic_order": "antiferromagnetic"}, "run_times": {"this_property": ["Our DFT code, r²SCAN single point with Bader charges (14 atoms, 392 k-points, spin-polarised): 34 s on 16 vCPUs (Intel Xeon)."]}}